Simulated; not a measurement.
{"material": "amorphous Si₀.₈Al₀.₂O₁.₉ on GaN", "family": "amorphous insulators on GaN and silicon carbide", "design": {"channel": "GaN", "host": "Si", "guest": "Al", "share": 0.2, "nitrogen": 0}, "what": "one cell of amorphous Si₀.₈Al₀.₂O₁.₉", "formula": "Al8O76Si32", "method": "Quenched from the melt with the learned potential PET-MAD, which also gave the vibrations, and relaxed with its cell in r²SCAN (our DFT code). The gap with vibrations is from one snapshot, so its difference from the gap at rest is noisy. A gap is at Γ. It passes over one filled level for every 20 anions, and up to as many empty ones that are spread over fewer than ten atoms. The optical permittivity is from r²SCAN in VASP.", "check_against_measurements": {"summary": "Barriers for holes were compared with 18 photoemission values from three groups, mostly of simple oxides on GaN. A change of insulator within one group's values was 0.63 eV off, against 1.03 eV for predicting no change, but among the metal oxides alone it was hardly better than predicting no change. Barriers for electrons failed the same check (1.6 eV off, no better than no change), and oxynitrides, the interface's own dipole and the other properties are unchecked.", "properties": {"barrier for holes": {"bar": "missed, with an error in a change of 0.63 eV, where 0.5 was allowed and predicting no change gives 1.03", "least_change_taken_as_resolved": "0.65 eV"}}, "failed": {"barrier for electrons": "an error in a change of 1.63 eV, against a bar of 0.50 and 1.60 for predicting no change"}}, "known_limit": "Against 12 measured cases on GaN and SiC, ten of this method's conduction edges were within about 0.8 eV, as often high as low. MgO's was about 3 eV too low, and that of an oxide of Al and Ti 1.5 eV too high. So a change in the barrier for electrons between insulators was no better than predicting none.", "caveats": ["By our own rule, a cell is partly crystallised if its cations' strongest Bragg peak is over half a perfect crystal's. Glassy ones have 0.15 to 0.4 of it, and some lie between.", "The hybrid's gaps of these glasses can miss those of real films by about 2 eV either way. Silica's is 9.9 eV against a measured 8.9 (Afanas'ev and Stesmans, 2000), and MgO's barriers on GaN are 2.3 eV for holes and 0.1 for electrons, against a measured 1.2 and 2.8 (Supardan and colleagues, 2019)."], "quench_ps": 13.8, "partly_crystallised": false, "density_g_cm3": 2.505, "optical_permittivity_zz": 2.323, "gap_ev": {"r2scan": 5.561, "hse06": 6.7, "dielectric_dependent_pbe0": 9.377, "dielectric_dependent_pbe0_with_vibrations": 8.95}, "cations": {"Al": {"anions_around": 4.25, "median_bond_angstrom": 1.767}, "Si": {"anions_around": 4.0, "median_bond_angstrom": 1.616}}, "largest_force_left_ev_angstrom": 0.037, "structure_from_learned_potential": {"lattice_angstrom": [[11.584, 0.0, 0.0], [0.0, 11.584, 0.0], [0.0, 0.0, 11.584]], "sites_fractional": [["Al", 0.6967, 0.4249, 0.9549], ["O", 0.5029, 0.1904, 0.0177], ["O", 0.7879, 0.5854, 0.2463], ["O", 0.4422, 0.4398, 0.6329], ["O", 0.7835, 0.4904, 0.8156], ["O", 0.1552, 0.9279, 0.853], ["Si", 0.8668, 0.9883, 0.1577], ["Al", 0.4746, 0.3179, 0.105], ["O", 0.2502, 0.5585, 0.6446], ["Si", 0.6511, 0.0431, 0.3202], ["O", 0.1933, 0.5208, 0.9763], ["O", 0.9118, 0.2833, 0.3077], ["Si", 0.5946, 0.177, 0.9066], ["Si", 0.1686, 0.8146, 0.9339], ["O", 0.2551, 0.1598, 0.3589], ["O", 0.4634, 0.3787, 0.2573], ["O", 0.6615, 0.2952, 0.885], ["Si", 0.1018, 0.8726, 0.1937], ["O", 0.9537, 0.1178, 0.5858], ["O", 0.6416, 0.5472, 0.6365], ["Si", 0.4497, 0.524, 0.2814], ["Al", 0.9183, 0.4496, 0.741], ["O", 0.8564, 0.4773, 0.4304], ["O", 0.2877, 0.7888, 0.6451], ["Al", 0.5794, 0.6177, 0.5156], ["Si", 0.0821, 0.5681, 0.907], ["O", 0.977, 0.5449, 0.9966], ["O", 0.7563, 0.9992, 0.2396], ["O", 0.8763, 0.5817, 0.649], ["O", 0.1071, 0.2068, 0.2016], ["O", 0.6925, 0.9087, 0.6281], ["O", 0.9748, 0.3055, 0.9937], ["O", 0.9114, 0.1186, 0.1253], ["O", 0.118, 0.3458, 0.3766], ["Si", 0.4439, 0.1058, 0.6875], ["Si", 0.3597, 0.5093, 0.7181], ["O", 0.3185, 0.5726, 0.2597], ["O", 0.2422, 0.6765, 0.4468], ["O", 0.3154, 0.3495, 0.4724], ["Si", 0.0416, 0.313, 0.2651], ["Si", 0.3187, 0.4634, 0.9642], ["O", 0.921, 0.6814, 0.4362], ["Si", 0.215, 0.1193, 0.2299], ["O", 0.4991, 0.7372, 0.5764], ["O", 0.4215, 0.627, 0.7605], ["O", 0.0241, 0.4221, 0.1798], ["Si", 0.4328, 0.8346, 0.941], ["Al", 0.4258, 0.8933, 0.3688], ["O", 0.7278, 0.7197, 0.7584], ["O", 0.3233, 0.1309, 0.1464], ["Al", 0.3795, 0.0939, 0.0125], ["Si", 0.7979, 0.0084, 0.9191], ["Si", 0.2111, 0.264, 0.4416], ["Si", 0.4353, 0.7498, 0.6977], ["O", 0.2884, 0.1163, 0.8972], ["Si", 0.532, 0.6167, 0.0406], ["O", 0.5968, 0.1649, 0.2789], ["O", 0.7012, 0.3758, 0.3089], ["Si", 0.1629, 0.0684, 0.872], ["Si", 0.7423, 0.587, 0.7182], ["Si", 0.0875, 0.1065, 0.6227], ["O", 0.4158, 0.5577, 0.9956], ["Si", 0.7811, 0.8402, 0.7089], ["O", 0.1052, 0.1258, 0.7586], ["O", 0.6474, 0.5689, 0.9825], ["O", 0.9667, 0.9063, 0.2152], ["O", 0.4955, 0.5483, 0.4085], ["O", 0.899, 0.3136, 0.6897], ["O", 0.3033, 0.7792, 0.9421], ["O", 0.1419, 0.9781, 0.5897], ["O", 0.744, 0.1317, 0.6591], ["O", 0.539, 0.2979, 0.4837], ["O", 0.1176, 0.8474, 0.0584], ["O", 0.1558, 0.2067, 0.5548], ["O", 0.3732, 0.783, 0.2905], ["O", 0.608, 0.3856, 0.0892], ["Si", 0.82, 0.3513, 0.3874], ["O", 0.5091, 0.1361, 0.8043], ["O", 0.5187, 0.7526, 0.0154], ["Si", 0.8503, 0.2111, 0.6111], ["Si", 0.9414, 0.6911, 0.5734], ["O", 0.3432, 0.0069, 0.6927], ["O", 0.8085, 0.4271, 0.0722], ["O", 0.5345, 0.0579, 0.5934], ["O", 0.5497, 0.9491, 0.3235], ["O", 0.8922, 0.8066, 0.6312], ["O", 0.5431, 0.58, 0.1837], ["O", 0.7028, 0.6605, 0.4447], ["O", 0.8825, 0.1187, 0.9018], ["O", 0.1762, 0.984, 0.2362], ["O", 0.6709, 0.0629, 0.9311], ["O", 0.47, 0.8364, 0.8003], ["O", 0.3428, 0.3568, 0.0465], ["O", 0.0876, 0.1026, 0.985], ["Si", 0.2739, 0.9345, 0.5971], ["Si", 0.8122, 0.6049, 0.3817], ["O", 0.1501, 0.755, 0.2576], ["O", 0.7071, 0.0509, 0.4489], ["O", 0.3351, 0.9349, 0.4755], ["O", 0.8296, 0.9342, 0.0337], ["Si", 0.9655, 0.1657, 0.0041], ["O", 0.4359, 0.958, 0.9973], ["Si", 0.6714, 0.0388, 0.582], ["Si", 0.4258, 0.3258, 0.555], ["Si", 0.211, 0.6734, 0.5799], ["Al", 0.5713, 0.2971, 0.3406], ["O", 0.0483, 0.4962, 0.7934], ["O", 0.7964, 0.2689, 0.495], ["O", 0.8171, 0.921, 0.8139], ["O", 0.3293, 0.4309, 0.8271], ["Al", 0.7016, 0.4779, 0.1796], ["O", 0.0988, 0.705, 0.8804], ["O", 0.0771, 0.6915, 0.602], ["Si", 0.2674, 0.6965, 0.3096], ["Si", 0.9487, 0.4262, 0.0625], ["O", 0.3862, 0.2211, 0.6379]]}, "structure_after_r2scan": {"lattice_angstrom": [[11.813, 0.179, -0.015], [0.179, 11.313, 0.105], [-0.015, 0.105, 11.565]], "sites_fractional": [["Al", 0.6911, 0.4181, 0.9495], ["O", 0.5042, 0.1822, 0.0207], ["O", 0.7793, 0.5855, 0.2477], ["O", 0.4391, 0.4493, 0.6186], ["O", 0.7846, 0.4818, 0.8139], ["O", 0.1525, 0.9343, 0.8503], ["Si", 0.8702, 0.9784, 0.1662], ["Al", 0.4846, 0.3131, 0.1056], ["O", 0.2456, 0.5634, 0.6627], ["Si", 0.6599, 0.0223, 0.3359], ["O", 0.1894, 0.5029, 0.9669], ["O", 0.9181, 0.2812, 0.3178], ["Si", 0.5898, 0.1683, 0.9064], ["Si", 0.1729, 0.815, 0.9277], ["O", 0.2467, 0.1633, 0.3591], ["O", 0.4743, 0.3733, 0.2556], ["O", 0.6555, 0.2871, 0.8824], ["Si", 0.1107, 0.8701, 0.1918], ["O", 0.9533, 0.1159, 0.5822], ["O", 0.6409, 0.5592, 0.6388], ["Si", 0.4596, 0.5217, 0.2766], ["Al", 0.9185, 0.4456, 0.7405], ["O", 0.8467, 0.4763, 0.4339], ["O", 0.2857, 0.7938, 0.641], ["Al", 0.5837, 0.6202, 0.5099], ["Si", 0.0822, 0.565, 0.9006], ["O", 0.9769, 0.5518, 0.9894], ["O", 0.767, 0.9819, 0.2559], ["O", 0.8742, 0.5803, 0.6474], ["O", 0.1059, 0.2174, 0.1972], ["O", 0.686, 0.9074, 0.6504], ["O", 0.9625, 0.3087, 0.9991], ["O", 0.9118, 0.1128, 0.1348], ["O", 0.1175, 0.3619, 0.3698], ["Si", 0.4407, 0.11, 0.6878], ["Si", 0.366, 0.5134, 0.716], ["O", 0.329, 0.5695, 0.2617], ["O", 0.246, 0.6644, 0.4538], ["O", 0.3135, 0.355, 0.4635], ["Si", 0.0383, 0.3216, 0.265], ["Si", 0.3207, 0.463, 0.9645], ["O", 0.917, 0.6807, 0.4335], ["Si", 0.2121, 0.1236, 0.229], ["O", 0.4919, 0.7544, 0.5539], ["O", 0.432, 0.6327, 0.743], ["O", 0.0047, 0.4332, 0.1813], ["Si", 0.4302, 0.8392, 0.9254], ["Al", 0.4544, 0.8608, 0.4159], ["O", 0.7382, 0.7171, 0.7725], ["O", 0.3185, 0.1317, 0.146], ["Al", 0.3719, 0.1018, 0.0099], ["Si", 0.7976, 0.0042, 0.9249], ["Si", 0.2073, 0.274, 0.4375], ["Si", 0.4316, 0.7603, 0.6832], ["O", 0.2759, 0.1301, 0.8991], ["Si", 0.521, 0.6146, 0.0278], ["O", 0.6021, 0.1461, 0.288], ["O", 0.704, 0.3667, 0.3064], ["Si", 0.1563, 0.0773, 0.8712], ["Si", 0.7433, 0.5866, 0.7207], ["Si", 0.085, 0.1166, 0.6193], ["O", 0.395, 0.5714, 0.0066], ["Si", 0.7863, 0.8393, 0.7195], ["O", 0.0997, 0.1363, 0.7555], ["O", 0.6157, 0.5545, 0.949], ["O", 0.9751, 0.8923, 0.2123], ["O", 0.5117, 0.5467, 0.4007], ["O", 0.8988, 0.3097, 0.6874], ["O", 0.3063, 0.7801, 0.9209], ["O", 0.1446, 0.9882, 0.5834], ["O", 0.746, 0.1298, 0.6679], ["O", 0.5358, 0.2954, 0.4811], ["O", 0.1324, 0.8423, 0.0573], ["O", 0.1481, 0.2224, 0.5525], ["O", 0.3892, 0.7742, 0.3176], ["O", 0.6162, 0.3763, 0.0891], ["Si", 0.819, 0.3476, 0.3894], ["O", 0.499, 0.1363, 0.8082], ["O", 0.5169, 0.7545, 0.0012], ["Si", 0.8479, 0.2069, 0.6127], ["Si", 0.9383, 0.6914, 0.5706], ["O", 0.3393, 0.015, 0.6922], ["O", 0.8009, 0.4463, 0.0634], ["O", 0.5362, 0.0632, 0.5987], ["O", 0.5686, 0.9224, 0.3543], ["O", 0.8865, 0.8084, 0.6288], ["O", 0.547, 0.5758, 0.1716], ["O", 0.7027, 0.672, 0.4449], ["O", 0.8711, 0.1223, 0.9136], ["O", 0.1696, 0.989, 0.233], ["O", 0.667, 0.0489, 0.9236], ["O", 0.4704, 0.8443, 0.785], ["O", 0.3547, 0.3547, 0.0472], ["O", 0.0787, 0.1042, 0.9839], ["Si", 0.2748, 0.9458, 0.5927], ["Si", 0.8077, 0.6085, 0.3813], ["O", 0.168, 0.7559, 0.2614], ["O", 0.7155, 0.0428, 0.4633], ["O", 0.3454, 0.9426, 0.4782], ["O", 0.8265, 0.9301, 0.0428], ["Si", 0.9581, 0.1653, 0.0117], ["O", 0.4259, 0.9626, 0.9842], ["Si", 0.6713, 0.0385, 0.5937], ["Si", 0.4225, 0.3302, 0.5464], ["Si", 0.2062, 0.6743, 0.5838], ["Al", 0.5791, 0.2847, 0.3419], ["O", 0.0453, 0.4938, 0.7887], ["O", 0.7891, 0.2648, 0.4968], ["O", 0.8325, 0.918, 0.8211], ["O", 0.3522, 0.4345, 0.8299], ["Al", 0.6994, 0.4752, 0.1805], ["O", 0.1052, 0.7043, 0.8756], ["O", 0.0731, 0.6943, 0.5964], ["Si", 0.281, 0.6944, 0.3193], ["Si", 0.9386, 0.4364, 0.0594], ["O", 0.3832, 0.2297, 0.6366]]}, "run_times": ["r²SCAN and HSE06 on the channel's crystal in our DFT code (4 atoms): 11 s on 16 vCPUs (Intel Xeon).", "melt, quench and vibrations of the glass with PET-MAD, 6 runs (116 atoms): 2,184 to 2,346 s each on 4 vCPUs (AMD EPYC).", "r²SCAN relaxation of the glass in our DFT code, 6 runs (116 atoms): 107 to 225 s each on 16 vCPUs (AMD EPYC, Intel Xeon).", "levels of the glass in our DFT code, once with HSE06 and twice with dielectric-dependent PBE0, 6 runs (116 atoms): 189 to 423 s each on 16 vCPUs (AMD EPYC).", "melt and quench of the insulator on the channel with PET-MAD, 10 runs (293 atoms): 692 to 1,812 s each on 16 vCPUs (AMD EPYC, Intel Xeon).", "r²SCAN relaxation of the stack in our DFT code, 10 runs (383 atoms): 244 to 848 s each on 16 vCPUs (AMD EPYC, Intel Xeon)."]}